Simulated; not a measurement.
{"formula": "Hg4MnSe5", "space_group": "I-4", "property": "altermagnetism and spin splitting", "method": {"name": "r²SCAN+rVV10", "program": "dft", "known_error": "Its classing of a given order agreed with a second analysis for all 137 antiferromagnets in our tests, so it is as sure as the calculated order and structure."}, "notes": ["The values leave out spin–orbit coupling.", "The remaining notes are on the crystal's structure and ground state.", "r²SCAN+rVV10 can give a metal moments that are too large, or that the real one lacks, and can choose the wrong order."], "caution": "The crystal's structure or ground state is in some doubt; see the notes after the results.", "structure": {"cell": {"a": 9.61, "c": 6.076}, "sites": [["Hg", "8g", 0.0992, 0.2966, 0.5018], ["Mn", "2a", 0, 0, 0], ["Se", "2c", 0, 0.5, 0.25], ["Se", "8g", 0.0959, 0.8076, 0.7633]], "relaxed_in": "r²SCAN+rVV10", "starting_structure": "a calculated one, made by putting other elements into a structure from the Materials Project or the Crystallography Open Database and relaxing it with the learned potential PET-OMat"}, "values": {"is_altermagnet": false, "largest_spin_moment_within_a_sphere_μB": 4.24}, "ground_state": {"method": "r²SCAN+rVV10", "program": "dft", "energy_above_hull_meV_per_atom": 30, "magnetic_order": "antiferromagnetic"}, "notes_on_the_results": {"notes": ["In the calculated order, spins are parallel out to 6.08 Å, and opposed in all of the Mn–Mn pairs at 7.44 Å and in none at 9.61 Å. The real crystal's pattern can be another.", "It isn't an altermagnet, since a translation takes one spin's atoms to the other's, which makes the two spins' bands the same at every k-point. None of the orders that were searched is one.", "The remaining notes are on the crystal's structure and ground state.", "The ground state's bands, in r²SCAN+rVV10, touch or overlap only slightly, and that functional can close a real gap."]}}